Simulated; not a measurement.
{"material": "amorphous Si₀.₇Hf₀.₃O₂ on 4H-SiC", "family": "amorphous insulators on GaN and silicon carbide", "design": {"channel": "4H-SiC", "host": "Si", "guest": "Hf", "share": 0.3, "nitrogen": 0}, "what": "one periodic stack of amorphous Si₀.₇Hf₀.₃O₂ and 4H-SiC(0001), with two interfaces", "formula": "Hf10C120H24O80Si144", "method": "Quenched from the melt with the learned potential PET-MAD, and partly relaxed in r²SCAN with the channel's inner planes held. The barriers use this stack's line-up, HSE06 edges for the channel, and dielectric-dependent PBE0 edges for the vibrating glass. The channel is two mirrored halves, whose backs are capped with hydrogen and face each other across a gap.", "check_against_measurements": {"summary": "Barriers for holes were compared with 18 photoemission values from three groups, mostly of simple oxides on GaN. A change of insulator within one group's values was 0.63 eV off, against 1.03 eV for predicting no change, but among the metal oxides alone it was hardly better than predicting no change. Barriers for electrons failed the same check (1.6 eV off, no better than no change), and oxynitrides, the interface's own dipole and the other properties are unchecked.", "properties": {"barrier for holes": {"bar": "missed, with an error in a change of 0.63 eV, where 0.5 was allowed and predicting no change gives 1.03", "least_change_taken_as_resolved": "0.65 eV"}}, "failed": {"barrier for electrons": "an error in a change of 1.63 eV, against a bar of 0.50 and 1.60 for predicting no change"}}, "known_limit": "Against 12 measured cases on GaN and SiC, ten of this method's conduction edges were within about 0.8 eV, as often high as low. MgO's was about 3 eV too low, and that of an oxide of Al and Ti 1.5 eV too high. So a change in the barrier for electrons between insulators was no better than predicting none.", "caveats": ["By our own rule, a cell is partly crystallised if its cations' strongest Bragg peak is over half a perfect crystal's. Glassy ones have 0.15 to 0.4 of it, and some lie between.", "The hybrid's gaps of these glasses can miss those of real films by about 2 eV either way. Silica's is 9.9 eV against a measured 8.9 (Afanas'ev and Stesmans, 2000), and MgO's barriers on GaN are 2.3 eV for holes and 0.1 for electrons, against a measured 1.2 and 2.8 (Supardan and colleagues, 2019)."], "against_photoemission": "This very pair wasn't compared. In the check's SiO₂ on 4H-SiC, the insulator's conduction edge over the channel's valence edge is 0.13 eV above one group's measured value, and the barrier for holes is 0.88 eV above one group's measured value. This design may miss by another amount.", "quench_ps": 13.8, "partly_crystallised": false, "strongest_bragg_peak_of_the_cations": 0.252, "barriers_ev": {"electrons": 2.069, "holes": 3.241}, "r2scan_gap_at_one_k_point_ev": 2.279, "largest_force_left_ev_angstrom": 0.079, "structure_from_learned_potential": {"lattice_angstrom": [[9.228, 5.328, 0.0], [-9.228, 5.328, 0.0], [0.0, 0.0, 45.469]], "sites_fractional": [["Si", 0.9943, 0.5062, 0.601], ["Si", 0.164, 0.838, 0.6015], ["Si", 0.9961, 0.0055, 0.6008], ["Si", 0.1639, 0.3447, 0.604], ["Si", 0.3311, 0.6696, 0.6032], ["Si", 0.3287, 0.1676, 0.6022], ["Si", 0.5001, 0.4992, 0.6041], ["Si", 0.6693, 0.8388, 0.6031], ["Si", 0.5044, 0.0075, 0.6045], ["Si", 0.6669, 0.3398, 0.6012], ["Si", 0.8329, 0.6715, 0.6018], ["Si", 0.8328, 0.1699, 0.6016], ["C", 0.166, 0.6717, 0.5888], ["C", 0.3341, 0.0024, 0.5897], ["C", 0.1648, 0.1746, 0.5898], ["C", 0.3341, 0.5043, 0.5898], ["C", 0.4997, 0.8371, 0.5909], ["C", 0.4957, 0.3326, 0.5886], ["C", 0.6646, 0.6694, 0.5897], ["C", 0.8309, 0.0032, 0.587], ["C", 0.6667, 0.1707, 0.589], ["C", 0.8311, 0.5058, 0.5871], ["C", 0.9998, 0.8392, 0.5881], ["C", 0.9977, 0.339, 0.5889], ["Si", 0.1668, 0.6677, 0.5471], ["Si", 0.334, 0.0003, 0.5475], ["Si", 0.1666, 0.1689, 0.5476], ["Si", 0.3336, 0.5005, 0.5478], ["Si", 0.5, 0.834, 0.548], ["Si", 0.4989, 0.3331, 0.5473], ["Si", 0.666, 0.667, 0.5477], ["Si", 0.8326, 0.0001, 0.5465], ["Si", 0.6664, 0.1669, 0.5473], ["Si", 0.8329, 0.5009, 0.5465], ["Si", 0.9998, 0.8341, 0.5468], ["Si", 0.9996, 0.334, 0.5473], ["C", 0.1667, 0.5, 0.5336], ["C", 0.3333, 0.8333, 0.5336], ["C", 0.1667, 1.0, 0.5336], ["C", 0.3333, 0.3333, 0.5336], ["C", 0.5, 0.6667, 0.5336], ["C", 0.5, 0.1667, 0.5336], ["C", 0.6667, 0.5, 0.5336], ["C", 0.8333, 0.8333, 0.5336], ["C", 0.6667, 1.0, 0.5336], ["C", 0.8333, 0.3333, 0.5336], ["C", 0.0, 0.6667, 0.5336], ["C", 0.0, 0.1667, 0.5336], ["Si", 0.1667, 0.5, 0.492], ["Si", 0.3333, 0.8333, 0.492], ["Si", 0.1667, 1.0, 0.492], ["Si", 0.3333, 0.3333, 0.492], ["Si", 0.5, 0.6667, 0.492], ["Si", 0.5, 0.1667, 0.492], ["Si", 0.6667, 0.5, 0.492], ["Si", 0.8333, 0.8333, 0.492], ["Si", 0.6667, 1.0, 0.492], ["Si", 0.8333, 0.3333, 0.492], ["Si", 0.0, 0.6667, 0.492], ["Si", 0.0, 0.1667, 0.492], ["C", 0.1667, 0.6667, 0.4781], ["C", 0.3333, 0.0, 0.4781], ["C", 0.1667, 0.1667, 0.4781], ["C", 0.3333, 0.5, 0.4781], ["C", 0.5, 0.8333, 0.4781], ["C", 0.5, 0.3333, 0.4781], ["C", 0.6667, 0.6667, 0.4781], ["C", 0.8333, 0.0, 0.4781], ["C", 0.6667, 0.1667, 0.4781], ["C", 0.8333, 0.5, 0.4781], ["C", 0.0, 0.8333, 0.4781], ["C", 0.0, 0.3333, 0.4781], ["Si", 0.1667, 0.6667, 0.4366], ["Si", 0.3333, 0.0, 0.4366], ["Si", 0.1667, 0.1667, 0.4366], ["Si", 0.3333, 0.5, 0.4366], ["Si", 0.5, 0.8333, 0.4366], ["Si", 0.5, 0.3333, 0.4366], ["Si", 0.6667, 0.6667, 0.4366], ["Si", 0.8333, 0.0, 0.4366], ["Si", 0.6667, 0.1667, 0.4366], ["Si", 0.8333, 0.5, 0.4366], ["Si", 0.0, 0.8333, 0.4366], ["Si", 0.0, 0.3333, 0.4366], ["C", 1.0, 0.5, 0.4229], ["C", 0.1667, 0.8333, 0.4229], ["C", 0.0, 0.0, 0.4229], ["C", 0.1667, 0.3333, 0.4229], ["C", 0.3333, 0.6667, 0.4229], ["C", 0.3333, 0.1667, 0.4229], ["C", 0.5, 0.5, 0.4229], ["C", 0.6667, 0.8333, 0.4229], ["C", 0.5, 1.0, 0.4229], ["C", 0.6667, 0.3333, 0.4229], ["C", 0.8333, 0.6667, 0.4229], ["C", 0.8333, 0.1667, 0.4229], ["Si", 1.0, 0.5, 0.3812], ["Si", 0.1667, 0.8333, 0.3812], ["Si", 0.0, 0.0, 0.3812], ["Si", 0.1667, 0.3333, 0.3812], ["Si", 0.3333, 0.6667, 0.3812], ["Si", 0.3333, 0.1667, 0.3812], ["Si", 0.5, 0.5, 0.3812], ["Si", 0.6667, 0.8333, 0.3812], ["Si", 0.5, 1.0, 0.3812], ["Si", 0.6667, 0.3333, 0.3812], ["Si", 0.8333, 0.6667, 0.3812], ["Si", 0.8333, 0.1667, 0.3812], ["C", 0.1667, 0.6667, 0.3673], ["C", 0.3333, 0.0, 0.3673], ["C", 0.1667, 0.1667, 0.3673], ["C", 0.3333, 0.5, 0.3673], ["C", 0.5, 0.8333, 0.3673], ["C", 0.5, 0.3333, 0.3673], ["C", 0.6667, 0.6667, 0.3673], ["C", 0.8333, 0.0, 0.3673], ["C", 0.6667, 0.1667, 0.3673], ["C", 0.8333, 0.5, 0.3673], ["C", 0.0, 0.8333, 0.3673], ["C", 0.0, 0.3333, 0.3673], ["H", 0.1667, 0.6667, 0.3438], ["H", 0.3333, 0.0, 0.3438], ["H", 0.1667, 0.1667, 0.3438], ["H", 0.3333, 0.5, 0.3438], ["H", 0.5, 0.8333, 0.3438], ["H", 0.5, 0.3333, 0.3438], ["H", 0.6667, 0.6667, 0.3438], ["H", 0.8333, 0.0, 0.3438], ["H", 0.6667, 0.1667, 0.3438], ["H", 0.8333, 0.5, 0.3438], ["H", 0.0, 0.8333, 0.3438], ["H", 0.0, 0.3333, 0.3438], ["Si", 0.003, 0.5031, 0.0005], ["Si", 0.1686, 0.8389, 0.9991], ["Si", 0.0004, 0.0065, 0.9997], ["Si", 0.1714, 0.3337, 0.0007], ["Si", 0.3358, 0.6588, 0.9983], ["Si", 0.3342, 0.1644, 0.9999], ["Si", 0.4992, 0.4982, 0.0013], ["Si", 0.6675, 0.8316, 0.0006], ["Si", 0.4992, 0.9927, 0.0002], ["Si", 0.6681, 0.329, 0.9984], ["Si", 0.8316, 0.6701, 0.9985], ["Si", 0.8337, 0.1687, 1.0], ["C", 0.1717, 0.6704, 0.0122], ["C", 0.3356, 0.9995, 0.0141], ["C", 0.1688, 0.1667, 0.0142], ["C", 0.3339, 0.4983, 0.0155], ["C", 0.499, 0.8275, 0.0136], ["C", 0.5025, 0.3312, 0.0129], ["C", 0.6669, 0.6654, 0.0144], ["C", 0.8327, 0.0017, 0.0139], ["C", 0.6654, 0.1637, 0.0138], ["C", 0.8328, 0.5012, 0.0123], ["C", 0.9995, 0.8356, 0.0127], ["C", 0.0024, 0.3344, 0.0135], ["Si", 0.1682, 0.6678, 0.0547], ["Si", 0.3337, 0.9999, 0.0554], ["Si", 0.1671, 0.1666, 0.0555], ["Si", 0.3333, 0.5001, 0.056], ["Si", 0.4994, 0.8317, 0.0552], ["Si", 0.5006, 0.3326, 0.055], ["Si", 0.6669, 0.6665, 0.0555], ["Si", 0.8332, 0.0005, 0.0554], ["Si", 0.6661, 0.1661, 0.0552], ["Si", 0.8327, 0.5003, 0.0547], ["Si", 0.9997, 0.8337, 0.0548], ["Si", 0.0005, 0.3335, 0.0552], ["C", 0.1667, 0.5, 0.0691], ["C", 0.3333, 0.8333, 0.0691], ["C", 0.1667, 1.0, 0.0691], ["C", 0.3333, 0.3333, 0.0691], ["C", 0.5, 0.6667, 0.0691], ["C", 0.5, 0.1667, 0.0691], ["C", 0.6667, 0.5, 0.0691], ["C", 0.8333, 0.8333, 0.0691], ["C", 0.6667, 1.0, 0.0691], ["C", 0.8333, 0.3333, 0.0691], ["C", 0.0, 0.6667, 0.0691], ["C", 0.0, 0.1667, 0.0691], ["Si", 0.1667, 0.5, 0.1108], ["Si", 0.3333, 0.8333, 0.1108], ["Si", 0.1667, 1.0, 0.1108], ["Si", 0.3333, 0.3333, 0.1108], ["Si", 0.5, 0.6667, 0.1108], ["Si", 0.5, 0.1667, 0.1108], ["Si", 0.6667, 0.5, 0.1108], ["Si", 0.8333, 0.8333, 0.1108], ["Si", 0.6667, 1.0, 0.1108], ["Si", 0.8333, 0.3333, 0.1108], ["Si", 0.0, 0.6667, 0.1108], ["Si", 0.0, 0.1667, 0.1108], ["C", 0.1667, 0.6667, 0.1246], ["C", 0.3333, 0.0, 0.1246], ["C", 0.1667, 0.1667, 0.1246], ["C", 0.3333, 0.5, 0.1246], ["C", 0.5, 0.8333, 0.1246], ["C", 0.5, 0.3333, 0.1246], ["C", 0.6667, 0.6667, 0.1246], ["C", 0.8333, 0.0, 0.1246], ["C", 0.6667, 0.1667, 0.1246], ["C", 0.8333, 0.5, 0.1246], ["C", 0.0, 0.8333, 0.1246], ["C", 0.0, 0.3333, 0.1246], ["Si", 0.1667, 0.6667, 0.1661], ["Si", 0.3333, 0.0, 0.1661], ["Si", 0.1667, 0.1667, 0.1661], ["Si", 0.3333, 0.5, 0.1661], ["Si", 0.5, 0.8333, 0.1661], ["Si", 0.5, 0.3333, 0.1661], ["Si", 0.6667, 0.6667, 0.1661], ["Si", 0.8333, 0.0, 0.1661], ["Si", 0.6667, 0.1667, 0.1661], ["Si", 0.8333, 0.5, 0.1661], ["Si", 0.0, 0.8333, 0.1661], ["Si", 0.0, 0.3333, 0.1661], ["C", 1.0, 0.5, 0.1799], ["C", 0.1667, 0.8333, 0.1799], ["C", 0.0, 0.0, 0.1799], ["C", 0.1667, 0.3333, 0.1799], ["C", 0.3333, 0.6667, 0.1799], ["C", 0.3333, 0.1667, 0.1799], ["C", 0.5, 0.5, 0.1799], ["C", 0.6667, 0.8333, 0.1799], ["C", 0.5, 1.0, 0.1799], ["C", 0.6667, 0.3333, 0.1799], ["C", 0.8333, 0.6667, 0.1799], ["C", 0.8333, 0.1667, 0.1799], ["Si", 1.0, 0.5, 0.2215], ["Si", 0.1667, 0.8333, 0.2215], ["Si", 0.0, 0.0, 0.2215], ["Si", 0.1667, 0.3333, 0.2215], ["Si", 0.3333, 0.6667, 0.2215], ["Si", 0.3333, 0.1667, 0.2215], ["Si", 0.5, 0.5, 0.2215], ["Si", 0.6667, 0.8333, 0.2215], ["Si", 0.5, 1.0, 0.2215], ["Si", 0.6667, 0.3333, 0.2215], ["Si", 0.8333, 0.6667, 0.2215], ["Si", 0.8333, 0.1667, 0.2215], ["C", 0.1667, 0.6667, 0.2354], ["C", 0.3333, 0.0, 0.2354], ["C", 0.1667, 0.1667, 0.2354], ["C", 0.3333, 0.5, 0.2354], ["C", 0.5, 0.8333, 0.2354], ["C", 0.5, 0.3333, 0.2354], ["C", 0.6667, 0.6667, 0.2354], ["C", 0.8333, 0.0, 0.2354], ["C", 0.6667, 0.1667, 0.2354], ["C", 0.8333, 0.5, 0.2354], ["C", 0.0, 0.8333, 0.2354], ["C", 0.0, 0.3333, 0.2354], ["H", 0.1667, 0.6667, 0.2589], ["H", 0.3333, 0.0, 0.2589], ["H", 0.1667, 0.1667, 0.2589], ["H", 0.3333, 0.5, 0.2589], ["H", 0.5, 0.8333, 0.2589], ["H", 0.5, 0.3333, 0.2589], ["H", 0.6667, 0.6667, 0.2589], ["H", 0.8333, 0.0, 0.2589], ["H", 0.6667, 0.1667, 0.2589], ["H", 0.8333, 0.5, 0.2589], ["H", 0.0, 0.8333, 0.2589], ["H", 0.0, 0.3333, 0.2589], ["O", 0.1142, 0.5607, 0.6824], ["O", 0.6271, 0.2097, 0.8632], ["Si", 0.5133, 0.0596, 0.6752], ["O", 0.3747, 0.1113, 0.8393], ["Si", 0.7449, 0.7589, 0.9422], ["O", 0.7782, 0.0313, 0.7432], ["O", 0.7674, 0.8051, 0.854], ["Hf", 0.0214, 0.7474, 0.7916], ["O", 0.8763, 0.5139, 0.783], ["O", 0.4701, 0.4624, 0.7896], ["Si", 0.2478, 0.0093, 0.942], ["O", 0.7926, 0.5691, 0.6913], ["O", 0.6324, 0.6633, 0.9174], ["O", 0.8372, 0.1528, 0.6375], ["Si", 0.5208, 0.2615, 0.8489], ["O", 0.3423, 0.4307, 0.7388], ["O", 0.5677, 0.9884, 0.7001], ["O", 0.1052, 0.9822, 0.6841], ["O", 0.1384, 0.0257, 0.9202], ["Hf", 0.5794, 0.066, 0.7399], ["Si", 0.7255, 0.6371, 0.7166], ["O", 0.0008, 0.1745, 0.9115], ["O", 0.1394, 0.8769, 0.8222], ["O", 0.8708, 0.3701, 0.9192], ["Si", 0.3182, 0.7181, 0.7659], ["O", 0.4481, 0.605, 0.8711], ["Hf", 0.6225, 0.7859, 0.8845], ["O", 0.0715, 0.6662, 0.9151], ["O", 0.3377, 0.9874, 0.6807], ["Si", 0.2179, 0.5187, 0.6606], ["O", 0.1739, 0.8654, 0.9635], ["O", 0.3121, 0.6584, 0.6394], ["O", 0.6113, 0.8089, 0.8098], ["O", 0.8013, 0.7081, 0.8041], ["Si", 0.3948, 0.4471, 0.7058], ["O", 0.9377, 0.2963, 0.7763], ["Si", 0.4939, 0.9697, 0.9288], ["O", 0.225, 0.3348, 0.8662], ["O", 0.5178, 0.0191, 0.6405], ["Si", 0.3249, 0.4349, 0.7743], ["O", 0.506, 0.4837, 0.6393], ["O", 0.8497, 0.8954, 0.9201], ["O", 0.6742, 0.8262, 0.9649], ["Si", 0.7079, 0.1251, 0.8506], ["O", 0.1945, 0.3437, 0.965], ["Hf", 0.9811, 0.1397, 0.7745], ["O", 0.3062, 0.141, 0.6384], ["Si", 0.2923, 0.9358, 0.8393], ["O", 0.4801, 0.8778, 0.7709], ["Si", 0.3833, 0.4327, 0.8806], ["O", 0.3202, 0.5834, 0.7807], ["Si", 0.8793, 0.3922, 0.761], ["O", 0.7157, 0.2762, 0.749], ["O", 0.148, 0.4818, 0.918], ["O", 0.8539, 0.0326, 0.6862], ["Si", 0.2223, 0.0024, 0.66], ["O", 0.6416, 0.9673, 0.8652], ["O", 0.4624, 0.8235, 0.9111], ["Hf", 0.1759, 0.9654, 0.7255], ["O", 0.4838, 0.4938, 0.9658], ["O", 0.6769, 0.3122, 0.9624], ["Si", 0.8627, 0.9839, 0.7193], ["O", 0.6973, 0.8664, 0.639], ["O", 0.3897, 0.8731, 0.8226], ["O", 0.8803, 0.2241, 0.8535], ["O", 0.8945, 0.9857, 0.8047], ["O", 0.0517, 0.875, 0.7594], ["Si", 0.3381, 0.4765, 0.9488], ["Si", 0.0005, 0.045, 0.9285], ["O", 0.591, 0.2262, 0.6845], ["O", 0.1508, 0.8475, 0.6394], ["O", 0.3074, 0.5032, 0.6867], ["O", 0.9809, 0.0095, 0.6368], ["O", 0.0282, 0.0732, 0.7335], ["O", 0.3274, 0.1496, 0.9641], ["O", 0.4838, 0.3639, 0.8699], ["Hf", 0.2367, 0.6878, 0.8905], ["O", 0.3653, 0.0023, 0.921], ["Hf", 0.6677, 0.5014, 0.7902], ["O", 0.091, 0.7485, 0.7083], ["Hf", 0.5897, 0.4045, 0.6701], ["O", 0.1257, 0.5347, 0.8632], ["O", 0.2884, 0.6893, 0.7304], ["Si", 0.7558, 0.2446, 0.9415], ["O", 0.3375, 0.6254, 0.9624], ["O", 0.3606, 0.4308, 0.9163], ["O", 0.6744, 0.3566, 0.636], ["O", 0.9929, 0.5281, 0.6364], ["Hf", 0.0507, 0.332, 0.8803], ["Si", 0.7724, 0.8353, 0.8197], ["O", 0.6594, 0.0799, 0.814], ["O", 0.1853, 0.2821, 0.7826], ["Si", 0.8412, 0.0129, 0.6514], ["Si", 0.1262, 0.6188, 0.717], ["O", 0.1558, 0.3742, 0.6399], ["O", 0.7033, 0.5604, 0.7472], ["O", 0.1817, 0.7241, 0.7775], ["O", 0.2604, 0.8592, 0.8704], ["O", 0.8103, 0.8113, 0.7171], ["O", 0.8213, 0.6875, 0.9624], ["O", 0.3791, 0.0401, 0.7394], ["O", 0.6098, 0.3534, 0.8203], ["O", 0.5675, 0.5735, 0.7003], ["Si", 0.5407, 0.9121, 0.8076], ["Si", 0.0224, 0.5132, 0.9305], ["O", 0.8494, 0.681, 0.6374], ["O", 0.0047, 0.5117, 0.9652], ["O", 0.9951, 0.488, 0.7345], ["O", 0.8326, 0.184, 0.9642], ["O", 0.9987, 0.0322, 0.9647], ["Hf", 0.9792, 0.6597, 0.665], ["O", 0.6487, 0.1108, 0.9208], ["O", 0.4946, 0.9685, 0.9649], ["O", 0.3956, 0.3098, 0.6921]]}, "structure_after_r2scan": {"lattice_angstrom": [[9.228, 5.328, 0.0], [-9.228, 5.328, 0.0], [0.0, 0.0, 45.469]], "sites_fractional": [["Si", 0.9955, 0.5039, 0.6014], ["Si", 0.1659, 0.8349, 0.6008], ["Si", 0.9975, 0.0037, 0.6009], ["Si", 0.1658, 0.3417, 0.604], ["Si", 0.3314, 0.6671, 0.6031], ["Si", 0.3283, 0.1636, 0.6023], ["Si", 0.5019, 0.4974, 0.6044], ["Si", 0.6699, 0.8367, 0.6033], ["Si", 0.5042, 0.0047, 0.6045], ["Si", 0.6677, 0.337, 0.6015], ["Si", 0.8347, 0.6703, 0.6021], ["Si", 0.8335, 0.1676, 0.6021], ["C", 0.1666, 0.6689, 0.5886], ["C", 0.3351, 0.0004, 0.5893], ["C", 0.1658, 0.1725, 0.5898], ["C", 0.3356, 0.5024, 0.5899], ["C", 0.5002, 0.8352, 0.591], ["C", 0.4961, 0.3301, 0.589], ["C", 0.666, 0.668, 0.59], ["C", 0.8318, 0.0015, 0.5873], ["C", 0.6674, 0.1684, 0.5892], ["C", 0.8319, 0.5037, 0.5874], ["C", 0.0013, 0.8378, 0.5882], ["C", 0.9987, 0.3367, 0.5894], ["Si", 0.1667, 0.667, 0.5471], ["Si", 0.3343, 0.0001, 0.5474], ["Si", 0.1667, 0.1686, 0.5476], ["Si", 0.334, 0.5002, 0.5479], ["Si", 0.5001, 0.8336, 0.5481], ["Si", 0.4988, 0.3325, 0.5475], ["Si", 0.6662, 0.6667, 0.5479], ["Si", 0.8327, 0.9999, 0.5467], ["Si", 0.6666, 0.1665, 0.5475], ["Si", 0.833, 0.5006, 0.5468], ["Si", 0.9999, 0.8339, 0.5469], ["Si", 0.9996, 0.3337, 0.5475], ["C", 0.1667, 0.5, 0.5336], ["C", 0.3333, 0.8333, 0.5336], ["C", 0.1667, 1.0, 0.5336], ["C", 0.3333, 0.3333, 0.5336], ["C", 0.5, 0.6667, 0.5336], ["C", 0.5, 0.1667, 0.5336], ["C", 0.6667, 0.5, 0.5336], ["C", 0.8333, 0.8333, 0.5336], ["C", 0.6667, 1.0, 0.5336], ["C", 0.8333, 0.3333, 0.5336], ["C", 0.0, 0.6667, 0.5336], ["C", 0.0, 0.1667, 0.5336], ["Si", 0.1667, 0.5, 0.492], ["Si", 0.3333, 0.8333, 0.492], ["Si", 0.1667, 1.0, 0.492], ["Si", 0.3333, 0.3333, 0.492], ["Si", 0.5, 0.6667, 0.492], ["Si", 0.5, 0.1667, 0.492], ["Si", 0.6667, 0.5, 0.492], ["Si", 0.8333, 0.8333, 0.492], ["Si", 0.6667, 1.0, 0.492], ["Si", 0.8333, 0.3333, 0.492], ["Si", 0.0, 0.6667, 0.492], ["Si", 0.0, 0.1667, 0.492], ["C", 0.1667, 0.6667, 0.4781], ["C", 0.3333, 0.0, 0.4781], ["C", 0.1667, 0.1667, 0.4781], ["C", 0.3333, 0.5, 0.4781], ["C", 0.5, 0.8333, 0.4781], ["C", 0.5, 0.3333, 0.4781], ["C", 0.6667, 0.6667, 0.4781], ["C", 0.8333, 0.0, 0.4781], ["C", 0.6667, 0.1667, 0.4781], ["C", 0.8333, 0.5, 0.4781], ["C", 0.0, 0.8333, 0.4781], ["C", 0.0, 0.3333, 0.4781], ["Si", 0.1667, 0.6667, 0.4366], ["Si", 0.3333, 0.0, 0.4366], ["Si", 0.1667, 0.1667, 0.4366], ["Si", 0.3333, 0.5, 0.4366], ["Si", 0.5, 0.8333, 0.4366], ["Si", 0.5, 0.3333, 0.4366], ["Si", 0.6667, 0.6667, 0.4366], ["Si", 0.8333, 0.0, 0.4366], ["Si", 0.6667, 0.1667, 0.4366], ["Si", 0.8333, 0.5, 0.4366], ["Si", 0.0, 0.8333, 0.4366], ["Si", 0.0, 0.3333, 0.4366], ["C", 1.0, 0.5, 0.4229], ["C", 0.1667, 0.8333, 0.4229], ["C", 0.0, 0.0, 0.4229], ["C", 0.1667, 0.3333, 0.4229], ["C", 0.3333, 0.6667, 0.4229], ["C", 0.3333, 0.1667, 0.4229], ["C", 0.5, 0.5, 0.4229], ["C", 0.6667, 0.8333, 0.4229], ["C", 0.5, 1.0, 0.4229], ["C", 0.6667, 0.3333, 0.4229], ["C", 0.8333, 0.6667, 0.4229], ["C", 0.8333, 0.1667, 0.4229], ["Si", 1.0, 0.5, 0.3812], ["Si", 0.1667, 0.8333, 0.3812], ["Si", 0.0, 0.0, 0.3812], ["Si", 0.1667, 0.3333, 0.3812], ["Si", 0.3333, 0.6667, 0.3812], ["Si", 0.3333, 0.1667, 0.3812], ["Si", 0.5, 0.5, 0.3812], ["Si", 0.6667, 0.8333, 0.3812], ["Si", 0.5, 1.0, 0.3812], ["Si", 0.6667, 0.3333, 0.3812], ["Si", 0.8333, 0.6667, 0.3812], ["Si", 0.8333, 0.1667, 0.3812], ["C", 0.1667, 0.6667, 0.3673], ["C", 0.3333, 0.0, 0.3673], ["C", 0.1667, 0.1667, 0.3673], ["C", 0.3333, 0.5, 0.3673], ["C", 0.5, 0.8333, 0.3673], ["C", 0.5, 0.3333, 0.3673], ["C", 0.6667, 0.6667, 0.3673], ["C", 0.8333, 0.0, 0.3673], ["C", 0.6667, 0.1667, 0.3673], ["C", 0.8333, 0.5, 0.3673], ["C", 0.0, 0.8333, 0.3673], ["C", 0.0, 0.3333, 0.3673], ["H", 0.1667, 0.6667, 0.3438], ["H", 0.3333, 0.0, 0.3438], ["H", 0.1667, 0.1667, 0.3438], ["H", 0.3333, 0.5, 0.3438], ["H", 0.5, 0.8333, 0.3438], ["H", 0.5, 0.3333, 0.3438], ["H", 0.6667, 0.6667, 0.3438], ["H", 0.8333, 0.0, 0.3438], ["H", 0.6667, 0.1667, 0.3438], ["H", 0.8333, 0.5, 0.3438], ["H", 0.0, 0.8333, 0.3438], ["H", 0.0, 0.3333, 0.3438], ["Si", 0.0011, 0.5007, 0.0006], ["Si", 0.1671, 0.836, 0.9996], ["Si", 0.9994, 0.0043, 1.0], ["Si", 0.1703, 0.3318, 0.0008], ["Si", 0.3345, 0.6575, 0.9987], ["Si", 0.3331, 0.1616, 0.9998], ["Si", 0.4987, 0.4965, 0.0016], ["Si", 0.6667, 0.8298, 0.0009], ["Si", 0.4981, 0.9903, 0.0004], ["Si", 0.6663, 0.3265, 0.9988], ["Si", 0.8313, 0.6682, 0.9992], ["Si", 0.8323, 0.1665, 0.0002], ["C", 0.1699, 0.6679, 0.0123], ["C", 0.3349, 0.9974, 0.0141], ["C", 0.1681, 0.1649, 0.0141], ["C", 0.3332, 0.4967, 0.0156], ["C", 0.4985, 0.8259, 0.0137], ["C", 0.5011, 0.3292, 0.0128], ["C", 0.6661, 0.6637, 0.0145], ["C", 0.832, 1.0, 0.0138], ["C", 0.6641, 0.1614, 0.0139], ["C", 0.8317, 0.499, 0.0125], ["C", 0.9989, 0.834, 0.013], ["C", 0.0014, 0.3327, 0.0134], ["Si", 0.168, 0.6674, 0.0547], ["Si", 0.3337, 0.9996, 0.0553], ["Si", 0.167, 0.1663, 0.0554], ["Si", 0.3332, 0.4998, 0.056], ["Si", 0.4993, 0.8314, 0.0552], ["Si", 0.5002, 0.3321, 0.0549], ["Si", 0.6666, 0.6661, 0.0556], ["Si", 0.833, 0.0002, 0.0553], ["Si", 0.6658, 0.1655, 0.0552], ["Si", 0.8324, 0.4999, 0.0547], ["Si", 0.9996, 0.8335, 0.0549], ["Si", 0.0004, 0.3331, 0.0552], ["C", 0.1667, 0.5, 0.0691], ["C", 0.3333, 0.8333, 0.0691], ["C", 0.1667, 1.0, 0.0691], ["C", 0.3333, 0.3333, 0.0691], ["C", 0.5, 0.6667, 0.0691], ["C", 0.5, 0.1667, 0.0691], ["C", 0.6667, 0.5, 0.0691], ["C", 0.8333, 0.8333, 0.0691], ["C", 0.6667, 1.0, 0.0691], ["C", 0.8333, 0.3333, 0.0691], ["C", 0.0, 0.6667, 0.0691], ["C", 0.0, 0.1667, 0.0691], ["Si", 0.1667, 0.5, 0.1108], ["Si", 0.3333, 0.8333, 0.1108], ["Si", 0.1667, 1.0, 0.1108], ["Si", 0.3333, 0.3333, 0.1108], ["Si", 0.5, 0.6667, 0.1108], ["Si", 0.5, 0.1667, 0.1108], ["Si", 0.6667, 0.5, 0.1108], ["Si", 0.8333, 0.8333, 0.1108], ["Si", 0.6667, 1.0, 0.1108], ["Si", 0.8333, 0.3333, 0.1108], ["Si", 0.0, 0.6667, 0.1108], ["Si", 0.0, 0.1667, 0.1108], ["C", 0.1667, 0.6667, 0.1246], ["C", 0.3333, 0.0, 0.1246], ["C", 0.1667, 0.1667, 0.1246], ["C", 0.3333, 0.5, 0.1246], ["C", 0.5, 0.8333, 0.1246], ["C", 0.5, 0.3333, 0.1246], ["C", 0.6667, 0.6667, 0.1246], ["C", 0.8333, 0.0, 0.1246], ["C", 0.6667, 0.1667, 0.1246], ["C", 0.8333, 0.5, 0.1246], ["C", 0.0, 0.8333, 0.1246], ["C", 0.0, 0.3333, 0.1246], ["Si", 0.1667, 0.6667, 0.1661], ["Si", 0.3333, 0.0, 0.1661], ["Si", 0.1667, 0.1667, 0.1661], ["Si", 0.3333, 0.5, 0.1661], ["Si", 0.5, 0.8333, 0.1661], ["Si", 0.5, 0.3333, 0.1661], ["Si", 0.6667, 0.6667, 0.1661], ["Si", 0.8333, 0.0, 0.1661], ["Si", 0.6667, 0.1667, 0.1661], ["Si", 0.8333, 0.5, 0.1661], ["Si", 0.0, 0.8333, 0.1661], ["Si", 0.0, 0.3333, 0.1661], ["C", 1.0, 0.5, 0.1799], ["C", 0.1667, 0.8333, 0.1799], ["C", 0.0, 0.0, 0.1799], ["C", 0.1667, 0.3333, 0.1799], ["C", 0.3333, 0.6667, 0.1799], ["C", 0.3333, 0.1667, 0.1799], ["C", 0.5, 0.5, 0.1799], ["C", 0.6667, 0.8333, 0.1799], ["C", 0.5, 1.0, 0.1799], ["C", 0.6667, 0.3333, 0.1799], ["C", 0.8333, 0.6667, 0.1799], ["C", 0.8333, 0.1667, 0.1799], ["Si", 1.0, 0.5, 0.2215], ["Si", 0.1667, 0.8333, 0.2215], ["Si", 0.0, 0.0, 0.2215], ["Si", 0.1667, 0.3333, 0.2215], ["Si", 0.3333, 0.6667, 0.2215], ["Si", 0.3333, 0.1667, 0.2215], ["Si", 0.5, 0.5, 0.2215], ["Si", 0.6667, 0.8333, 0.2215], ["Si", 0.5, 1.0, 0.2215], ["Si", 0.6667, 0.3333, 0.2215], ["Si", 0.8333, 0.6667, 0.2215], ["Si", 0.8333, 0.1667, 0.2215], ["C", 0.1667, 0.6667, 0.2354], ["C", 0.3333, 0.0, 0.2354], ["C", 0.1667, 0.1667, 0.2354], ["C", 0.3333, 0.5, 0.2354], ["C", 0.5, 0.8333, 0.2354], ["C", 0.5, 0.3333, 0.2354], ["C", 0.6667, 0.6667, 0.2354], ["C", 0.8333, 0.0, 0.2354], ["C", 0.6667, 0.1667, 0.2354], ["C", 0.8333, 0.5, 0.2354], ["C", 0.0, 0.8333, 0.2354], ["C", 0.0, 0.3333, 0.2354], ["H", 0.1667, 0.6667, 0.2589], ["H", 0.3333, 0.0, 0.2589], ["H", 0.1667, 0.1667, 0.2589], ["H", 0.3333, 0.5, 0.2589], ["H", 0.5, 0.8333, 0.2589], ["H", 0.5, 0.3333, 0.2589], ["H", 0.6667, 0.6667, 0.2589], ["H", 0.8333, 0.0, 0.2589], ["H", 0.6667, 0.1667, 0.2589], ["H", 0.8333, 0.5, 0.2589], ["H", 0.0, 0.8333, 0.2589], ["H", 0.0, 0.3333, 0.2589], ["O", 0.1172, 0.5367, 0.6835], ["O", 0.6298, 0.1969, 0.8617], ["Si", 0.5131, 0.0514, 0.6756], ["O", 0.376, 0.0994, 0.8386], ["Si", 0.7451, 0.7555, 0.9429], ["O", 0.7792, 0.0081, 0.7434], ["O", 0.781, 0.7952, 0.8552], ["Hf", 0.0245, 0.7179, 0.7921], ["O", 0.8721, 0.4769, 0.7862], ["O", 0.4805, 0.4176, 0.7746], ["Si", 0.2448, 0.0017, 0.9424], ["O", 0.7926, 0.5563, 0.6901], ["O", 0.6348, 0.656, 0.9181], ["O", 0.8369, 0.1481, 0.6381], ["Si", 0.5173, 0.2475, 0.8506], ["O", 0.293, 0.3887, 0.7344], ["O", 0.5661, 0.9764, 0.7], ["O", 0.0933, 0.9458, 0.6831], ["O", 0.1359, 0.0184, 0.9204], ["Hf", 0.5787, 0.0393, 0.741], ["Si", 0.734, 0.6194, 0.7175], ["O", 0.004, 0.1723, 0.9117], ["O", 0.145, 0.8617, 0.8201], ["O", 0.8609, 0.3628, 0.9194], ["Si", 0.3178, 0.6844, 0.7683], ["O", 0.4701, 0.5897, 0.8692], ["Hf", 0.6304, 0.7741, 0.8844], ["O", 0.0581, 0.6582, 0.915], ["O", 0.337, 0.9829, 0.6816], ["Si", 0.2278, 0.514, 0.6605], ["O", 0.1701, 0.8594, 0.9639], ["O", 0.3114, 0.6549, 0.6393], ["O", 0.6166, 0.7908, 0.8116], ["O", 0.8024, 0.6851, 0.8052], ["Si", 0.385, 0.4255, 0.7049], ["O", 0.9473, 0.2745, 0.775], ["Si", 0.4904, 0.9593, 0.9292], ["O", 0.2301, 0.3278, 0.8665], ["O", 0.5134, 0.0125, 0.6408], ["Si", 0.3241, 0.3991, 0.7699], ["O", 0.5116, 0.4819, 0.6397], ["O", 0.8475, 0.8919, 0.9203], ["O", 0.6729, 0.8225, 0.9651], ["Si", 0.7142, 0.114, 0.8503], ["O", 0.1953, 0.3425, 0.9651], ["Hf", 0.986, 0.1152, 0.7743], ["O", 0.3023, 0.1308, 0.6384], ["Si", 0.2942, 0.924, 0.8389], ["O", 0.4769, 0.8489, 0.7728], ["Si", 0.3882, 0.4219, 0.8815], ["O", 0.3382, 0.5536, 0.78], ["Si", 0.8791, 0.3662, 0.7617], ["O", 0.7136, 0.2493, 0.7508], ["O", 0.1382, 0.476, 0.9184], ["O", 0.8592, 0.0256, 0.6865], ["Si", 0.2207, 0.9905, 0.6595], ["O", 0.6499, 0.9571, 0.8653], ["O", 0.4596, 0.8137, 0.9108], ["Hf", 0.1802, 0.9438, 0.7247], ["O", 0.4833, 0.4923, 0.966], ["O", 0.6711, 0.3063, 0.9627], ["Si", 0.863, 0.9642, 0.7188], ["O", 0.6986, 0.8628, 0.6393], ["O", 0.3973, 0.8618, 0.8248], ["O", 0.8859, 0.218, 0.8539], ["O", 0.8994, 0.9639, 0.8046], ["O", 0.0669, 0.8425, 0.7588], ["Si", 0.3386, 0.4767, 0.9495], ["Si", 1.0, 0.0408, 0.9287], ["O", 0.5911, 0.2177, 0.685], ["O", 0.1578, 0.8394, 0.6386], ["O", 0.3385, 0.516, 0.6841], ["O", 0.9836, 0.0084, 0.637], ["O", 0.0273, 0.0418, 0.7338], ["O", 0.3263, 0.1435, 0.9639], ["O", 0.4768, 0.3351, 0.8748], ["Hf", 0.2311, 0.6875, 0.8924], ["O", 0.3572, 0.9853, 0.9212], ["Hf", 0.6748, 0.4804, 0.7894], ["O", 0.0952, 0.7286, 0.7079], ["Hf", 0.5875, 0.393, 0.6701], ["O", 0.14, 0.5355, 0.864], ["O", 0.2816, 0.6658, 0.7329], ["Si", 0.7481, 0.2375, 0.9419], ["O", 0.3358, 0.6241, 0.9627], ["O", 0.358, 0.435, 0.9165], ["O", 0.6749, 0.3491, 0.6365], ["O", 0.9952, 0.525, 0.637], ["Hf", 0.0584, 0.3301, 0.8806], ["Si", 0.7786, 0.8154, 0.8206], ["O", 0.6657, 0.0634, 0.8137], ["O", 0.1921, 0.2509, 0.7829], ["Si", 0.8428, 0.0088, 0.6516], ["Si", 0.1234, 0.5952, 0.7174], ["O", 0.1625, 0.3687, 0.6401], ["O", 0.7562, 0.5692, 0.7484], ["O", 0.18, 0.6764, 0.7834], ["O", 0.2532, 0.8532, 0.8705], ["O", 0.8022, 0.7919, 0.7147], ["O", 0.8222, 0.6858, 0.963], ["O", 0.381, 0.0163, 0.7402], ["O", 0.5979, 0.3573, 0.8234], ["O", 0.5634, 0.5351, 0.7074], ["Si", 0.5448, 0.8936, 0.809], ["Si", 0.011, 0.5056, 0.9305], ["O", 0.8547, 0.6815, 0.6378], ["O", 0.9997, 0.5078, 0.9653], ["O", 0.9887, 0.4695, 0.7352], ["O", 0.828, 0.1792, 0.9642], ["O", 0.9972, 0.0288, 0.9648], ["Hf", 0.9831, 0.6576, 0.6648], ["O", 0.6422, 0.1033, 0.921], ["O", 0.4915, 0.9611, 0.965], ["O", 0.3834, 0.291, 0.6892]]}, "definitions": "The barrier for holes is the channel's valence edge less the insulator's, and that for electrons is the insulator's conduction edge less the channel's. By our own rule, the glass's valence edge passes over one filled level for every 20 anions, which in oxides usually puts it 0.2 to 0.7 eV under the highest, and with nitrogen can put it further. Its conduction edge passes over up to as many empty levels that are spread over fewer than ten atoms.", "run_times": ["r²SCAN and HSE06 on the channel's crystal (8 atoms): 8 s on 16 vCPUs (Intel Xeon).", "melt, quench and vibrations of the glass with PET-MAD, 6 runs (111 atoms): 2,100 to 2,562 s each on 4 vCPUs (AMD EPYC).", "r²SCAN relaxation of the glass in the DFT code, 6 runs (111 atoms): 136 to 384 s each on 16 vCPUs (AMD EPYC, Intel Xeon).", "levels of the glass in the DFT code, once with HSE06 and twice with dielectric-dependent PBE0, 6 runs (111 atoms): 381 to 595 s each on 16 vCPUs (AMD EPYC, Intel Xeon).", "melt and quench of the insulator on the channel with PET-MAD, 10 runs (282 atoms): 1,130 to 2,326 s each on 16 vCPUs (AMD EPYC).", "r²SCAN relaxation of the stack in the DFT code, 10 runs (378 atoms): 210 to 433 s each on 16 vCPUs (AMD EPYC, Intel Xeon)."]}